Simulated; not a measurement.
{"formula": "RuSbS", "space_group": "P2_1/c", "property": "electric field gradients and quadrupole couplings", "method": {"name": "r²SCAN", "program": "dft", "known_error": "In our tests on 74 crystals, 83 quadrupole couplings of various elements lay typically 10% from the measured ones, and within 25% four times in five, though small ones can be far off."}, "notes": ["The gradients are for atoms at rest. Vzz is the tensor's principal value of largest size. A coupling is the size of eQVzz/h, for the isotope's tabulated quadrupole moment Q (Stone, IAEA, INDC(NDS)-0833, 2021).", "Spin–orbit coupling is left out, which can move the gradients at and beside Sb. In our tests it moved some heavy elements' by next to nothing, and Bi's in Bi₂Se₃ by over half."], "caution": "The crystal's structure or ground state is in some doubt; see the notes after the results.", "structure": {"cell": {"a": 6.22, "b": 6.159, "c": 6.232, "beta": 111.59}, "sites": [["Ru", "4e", 0.2041, 0.0124, 0.1974], ["Sb", "4e", 0.3505, 0.6288, 0.1291], ["S", "4e", 0.1471, 0.1322, 0.8203]], "relaxed_in": "r²SCAN", "starting_structure": "a calculated one from the Materials Project"}, "values": {"sites": {"Ru": {"Vzz_1e21_V_per_m2": -7.47, "asymmetry": 0.08, "isotope": "101Ru", "quadrupole_coupling_size_MHz": 83.1, "highest_NQR_line_MHz": 24.9}, "Sb": {"Vzz_1e21_V_per_m2": 38.5, "asymmetry": 0.16, "Vzz_axis": "towards a neighbouring S", "isotope": "121Sb", "quadrupole_coupling_size_MHz": 505, "highest_NQR_line_MHz": 151}, "S": {"Vzz_1e21_V_per_m2": -3.98, "asymmetry": 0.37, "isotope": "33S", "quadrupole_coupling_size_MHz": 6.68, "highest_NQR_line_MHz": 3.41}}}, "ground_state": {"method": "r²SCAN", "program": "dft", "energy_above_hull_meV_per_atom": 0, "magnetic_order": "none"}, "notes_on_the_results": {"notes": ["By Löwdin's projections, Sb's p orbital along the axis of Vzz holds 0.80 electrons, and the two across it 1.15 each on average. These counts move charge from anions to cations, so they compare only between sites with like neighbours, and to about 0.03 electron. They can explain a change of tens of percent in a gradient, but no smaller one.", "The remaining notes are on the crystal's structure and ground state.", "Without spin–orbit coupling, a narrow gap in r²SCAN of a compound of Sb, Te, Hg or Tl can be too wide as well as too narrow."]}, "run_times": {"this_property": ["r²SCAN single point with electric field gradients (12 atoms, 180 k-points): 13 s on 4 vCPUs (AMD EPYC).", "r²SCAN single point (12 atoms, 180 k-points): 21 s on 4 vCPUs (AMD EPYC).", "Together these used 2.3 vCPU-minutes."]}}